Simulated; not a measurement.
{"series": "Displacing an atom X, bonded to 4 A, in crystals AX of the zinc blende structure, with the kick's direction fixed (random direction 1, along [−0.2 −1 −0.57], 29° from pointing at a bonded neighbour)", "what_changes": "the crystal", "about": "These values are gathered from the members' own records, and the series may have further members that aren't given here. A pair of members is compared in the methods that have both. The methods disagree on it if two put it in opposite orders, each by more than any stated margin, and it's otherwise too close to tell if one is within that margin. Signs are counted likewise. A percentage is null where the mean size is within the margin. Agreement between methods doesn't show that they're right.", "quantities": [{"quantity": "the threshold displacement energy for any lasting damage, in eV", "methods_and_checks": ["Molecular dynamics in r²SCAN, in VASP, from rest, in cells of about 140 to 200 atoms. The damage may be among any of the crystal's elements, and not only the struck one. In tetrahedral semiconductors this method passed its check against measurements. It sets r²SCAN's least threshold for a vacancy and an interstitial, over 10 to 16 directions, against one study's least threshold for each atom, as measured by irradiation with electrons: Si in Si, 10.4 against 12.9 eV (−19%, Loferski and Rappaport, Phys. Rev. 111, 432 (1958)); Ge in Ge, 9.52 against 14.5 eV (−34%, Loferski and Rappaport, Phys. Rev. 111, 432 (1958)); C in diamond, 31.1 against 35 eV (−11%, Phys. Rev. B 14, 3690 (1976)); C in SiC (3C), 18 against 21 eV (−14%, Limoge, C. R. Physique 9, 370 (2008)); As in GaAs, 10.4 against 10 eV (+4%, Barry et al., IEEE Trans. Nucl. Sci. 37, 1726 (1990)); P in InP, 10.4 against 8 eV (+30%, Massarani and Bourgoin, Phys. Rev. B 34, 2470 (1986)); Ga in GaN, 23.7 against 19 eV (+25%, IEEE Trans. Nucl. Sci. (2002)). The median error is 19%, against a pass mark of 25%. Of the 13 pairs whose measured values differ by a factor of 1.5 or more, 11 are in the right order, against a mark of 80%, and the error in their log ratios is 32% of those ratios' size, against a mark of 50%. Our rule for an empty site was changed after InP's first results had been seen. That is 7 of the 14 atoms that were planned, and the rest were left out for their cost and their little use in chips. Indium in InP wasn't among them, as its two measurements disagree (3 to 4 eV, and 6.7), but our 10.4 eV is at least 55% over both, and with 6.7 the pairs' order would just miss its mark. Our damage may be among any element and has to last only a picosecond or less, whereas a measurement is put down to one element, and sees only defects that last far longer."], "members": [{"member": "As in AlAs", "r²SCAN": 28.4}, {"member": "As in GaAs", "r²SCAN": 21.6}, {"member": "C in SiC", "note": "In this direction the damage was watched three times as long as in others, since that of one kick had healed, or seemed to change, after the usual time. The damage at 61.6 eV lies in a narrow window, since the next stronger kick that was tried, 74.0 eV, left none.", "r²SCAN": 59.0}, {"member": "Ge in SiGe", "note": "The site that is emptied is one of Si. This ordered crystal stands in for the alloy in chips, which is random.", "r²SCAN": 21.6}, {"member": "N in BN", "r²SCAN": 34.2, "PBEsol": 31.1}, {"member": "P in GaP", "note": "At 20.6 eV the total energy drifted by -0.7 eV, or 4% of the kick. ", "r²SCAN": 19.7}, {"member": "P in InP", "note": "In this direction the damage was watched three times as long as in others, since that of one kick had healed, or seemed to change, after the usual time.", "r²SCAN": 19.7}, {"member": "Sb in AlSb", "note": "The site that is emptied is one of Al.", "r²SCAN": 16.4}, {"member": "Sb in GaSb", "note": "The site that is emptied is one of Ga.", "r²SCAN": 13.7}]}, {"quantity": "the threshold displacement energy for a vacancy and an interstitial, in eV", "methods_and_checks": ["Molecular dynamics in r²SCAN, in VASP, from rest, in cells of about 140 to 200 atoms. The damage may be among any of the crystal's elements, and not only the struck one. In tetrahedral semiconductors this method passed its check against measurements. It sets r²SCAN's least threshold for a vacancy and an interstitial, over 10 to 16 directions, against one study's least threshold for each atom, as measured by irradiation with electrons: Si in Si, 10.4 against 12.9 eV (−19%, Loferski and Rappaport, Phys. Rev. 111, 432 (1958)); Ge in Ge, 9.52 against 14.5 eV (−34%, Loferski and Rappaport, Phys. Rev. 111, 432 (1958)); C in diamond, 31.1 against 35 eV (−11%, Phys. Rev. B 14, 3690 (1976)); C in SiC (3C), 18 against 21 eV (−14%, Limoge, C. R. Physique 9, 370 (2008)); As in GaAs, 10.4 against 10 eV (+4%, Barry et al., IEEE Trans. Nucl. Sci. 37, 1726 (1990)); P in InP, 10.4 against 8 eV (+30%, Massarani and Bourgoin, Phys. Rev. B 34, 2470 (1986)); Ga in GaN, 23.7 against 19 eV (+25%, IEEE Trans. Nucl. Sci. (2002)). The median error is 19%, against a pass mark of 25%. Of the 13 pairs whose measured values differ by a factor of 1.5 or more, 11 are in the right order, against a mark of 80%, and the error in their log ratios is 32% of those ratios' size, against a mark of 50%. Our rule for an empty site was changed after InP's first results had been seen. That is 7 of the 14 atoms that were planned, and the rest were left out for their cost and their little use in chips. Indium in InP wasn't among them, as its two measurements disagree (3 to 4 eV, and 6.7), but our 10.4 eV is at least 55% over both, and with 6.7 the pairs' order would just miss its mark. Our damage may be among any element and has to last only a picosecond or less, whereas a measurement is put down to one element, and sees only defects that last far longer."], "members": [{"member": "As in AlAs", "r²SCAN": 28.4}, {"member": "As in GaAs", "note": "The site that is emptied is one of Ga.", "r²SCAN": 23.7}, {"member": "C in SiC", "note": "In this direction the damage was watched three times as long as in others, since that of one kick had healed, or seemed to change, after the usual time. The damage at 61.6 eV lies in a narrow window, since the next stronger kick that was tried, 74.0 eV, left none.", "r²SCAN": 77.5}, {"member": "Ge in SiGe", "note": "The site that is emptied is one of Si. This ordered crystal stands in for the alloy in chips, which is random.", "r²SCAN": 21.6}, {"member": "N in BN", "r²SCAN": 34.2}, {"member": "P in GaP", "note": "At 20.6 eV the total energy drifted by -0.7 eV, or 4% of the kick. ", "r²SCAN": 41.0}, {"member": "P in InP", "note": "In this direction the damage was watched three times as long as in others, since that of one kick had healed, or seemed to change, after the usual time.", "r²SCAN": 19.7}, {"member": "Sb in AlSb", "note": "The site that is emptied is one of Al.", "r²SCAN": 16.4}, {"member": "Sb in GaSb", "note": "The site that is emptied is one of Ga.", "r²SCAN": 13.7}]}, {"quantity": "the energy stored in the relaxed damage that the weakest damaging kick leaves, in eV", "methods_and_checks": ["Single points in VASP, without spin, on the damage that r²SCAN's molecular dynamics left, relaxed in r²SCAN. The members' damage may be of different kinds. These energies haven't been checked against measurements."], "members": [{"member": "As in AlAs", "r²SCAN": 11.26, "PBEsol": 9.51, "RPBE": 9.97, "HSE06": 11.13}, {"member": "As in GaAs", "r²SCAN": 2.65, "PBEsol": 2.29, "RPBE": 2.4, "HSE06": 2.72}, {"member": "C in SiC", "note": "In this direction the damage was watched three times as long as in others, since that of one kick had healed, or seemed to change, after the usual time. The damage at 61.6 eV lies in a narrow window, since the next stronger kick that was tried, 74.0 eV, left none.", "r²SCAN": 9.56, "PBEsol": 8.5, "RPBE": 8.76, "HSE06": 9.26}, {"member": "Ge in SiGe", "note": "The site that is emptied is one of Si. This ordered crystal stands in for the alloy in chips, which is random.", "r²SCAN": 7.02, "PBEsol": 5.49, "RPBE": 5.64, "HSE06": 7.22}, {"member": "N in BN", "r²SCAN": 14.61, "PBEsol": 13.94, "RPBE": 14.35, "HSE06": 14.49}, {"member": "P in GaP", "note": "At 20.6 eV the total energy drifted by -0.7 eV, or 4% of the kick. "}, {"member": "P in InP", "note": "In this direction the damage was watched three times as long as in others, since that of one kick had healed, or seemed to change, after the usual time.", "r²SCAN": 5.51, "PBEsol": 4.84, "RPBE": 4.83, "HSE06": 5.68}, {"member": "Sb in AlSb", "note": "The site that is emptied is one of Al.", "r²SCAN": 4.64, "PBEsol": 3.81, "RPBE": 3.88, "HSE06": 4.93}, {"member": "Sb in GaSb", "note": "The site that is emptied is one of Ga.", "r²SCAN": 4.07, "PBEsol": 3.18, "RPBE": 3.15, "HSE06": 4.66}]}]}